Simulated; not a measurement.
{"formula": "Ca4HoO(BO3)3", "space_group": "Cm", "property": "large polarons", "method": {"name": "r²SCAN, by Fröhlich's model and Feynman's solution of it, from the band masses, the Born charges and the vibrations at Γ", "program": "our DFT code", "known_error": "In our tests on six simple semiconductors and halides, the electrons' coupling lay within 20% of the value that follows from measurements in five (listed by Devreese, arXiv:cond-mat/0004497) and was half of it in CuCl (whose measured phonon we took from memory), and holes, edges of d or f bands and compounds of Pb, Bi or Po weren't tested; none of those tests used our PAW files with 4f in the core."}, "notes": ["With 4f held in the core, the band edges are those of the other electrons, and the real crystal may have a 4f level between them.", "Masses are in electron masses, at the polar phonons' energy from each band edge, and α is the Fröhlich coupling. The model leaves out short-range forces, which can trap a carrier whatever its α.", "The remaining notes are on the crystal's structure and ground state.", "Ho is calculated as trivalent, with its 4f electrons held in the core, so their moment and levels are left out. Its PAW file is pslibrary's, regenerated with an added f projector that was set by agreement with VASP.", "The gap in r²SCAN is usually too narrow, but the 4f levels that are left out, above all Pr's and Tb's, can really lie inside a wide gap, and make the real one narrower still."], "caution": "Some of these results are doubtful; see the notes after them.", "values": {"electron_frohlich_coupling": 2.89, "electron_polaron_binding_meV": 185, "electron_polaron_mass_m_e": 1.2, "hole_frohlich_coupling": 6.74, "hole_polaron_binding_meV": null, "hole_polaron_mass_m_e": null, "mean_longitudinal_polar_phonon_meV": 61}, "structure": {"cell": {"a": 8.05, "b": 15.956, "c": 3.514, "beta": 101.18}, "sites": [["Ca", "4b", 0, 0.1119, 0], ["Ca", "4b", 0.1198, 0.317, 0.324], ["Ho", "2a", 0.3619, 0, 0.6757], ["B", "2a", 0.7306, 0, 0.3717], ["B", "4b", 0.3078, 0.1936, 0.7534], ["O", "2a", 0.1912, 0, 0.0971], ["O", "2a", 0.556, 0, 0.2751], ["O", "4b", 0.1487, 0.1731, 0.5569], ["O", "4b", 0.3172, 0.4253, 0.42], ["O", "4b", 0.331, 0.2679, 0.9529], ["O", "4b", 0.4432, 0.14, 0.7471]], "relaxed_in": "r²SCAN", "starting_structure": "a calculated one from the Open Quantum Materials Database"}, "ground_state": {"method": "r²SCAN", "program": "our DFT code", "energy_above_hull_meV_per_atom": 5, "magnetic_order_without_4f_moments": "none"}, "notes_on_the_results": {"notes": ["ε∞ is 3.03 and ε₀ is 10.2, and 1/ε∞ − 1/ε₀, as a mean over directions, is 0.232. The longitudinal polar modes that screen most lie between 32 and 167 meV. One mean stands for them only roughly.", "Electrons, at Γ: the conductivity mass is 0.63, and α uses ⟨√m⟩² = 0.65. Summed over the polar modes, α is 2.89, and with a mean phonon of 61 meV the length √(ħ/2mω) is 9.8 Å. The polaron is bound by 185 meV, and its mass is 1.2.", "Holes, at Γ: the conductivity mass is 3.1, and α uses ⟨√m⟩² = 3.5. Summed over the polar modes, α is 6.74, and with a mean phonon of 61 meV the length √(ħ/2mω) is 4.2 Å. The polaron is bound by 473 meV, and its mass is 98. With the band's anisotropy, the coupling is taken to add to the polaron's mass as α = 8.02 would in a round band. By direction and band, the masses run from about 1.9 to 13 or more, so one mass stands for them only roughly. The polaron's binding and mass count as no value, since so strongly coupled a carrier may well trap itself and hop, which a large polaron's model doesn't describe."]}, "run_times": {"this_property": ["Our DFT code, r²SCAN DFPT Γ-point phonons, permittivity and Born charges with their ground state (18 atoms, 48 k-points): 8.1 min on 16 vCPUs (AMD EPYC).", "Our DFT code, r²SCAN single point with band energies (18 atoms, 48 k-points, bands at 105 k-points): 16 s on 16 vCPUs (AMD EPYC).", "Together these used 2.2 vCPU-hours."]}}